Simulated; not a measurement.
{"formula": "Ba2CuF6", "space_group": "Cmce", "property": "band gap", "method": {"name": "HSE06, without phonons or spin–orbit coupling", "program": "dft", "known_error": "In our tests on 44 magnetic insulators of 3d metals, HSE06 missed the measured gap, mostly an edge of absorption, by 0.7 eV on average, and was usually too wide."}, "notes": ["Excitations within a partly filled d shell can absorb light far below this gap.", "Coordinates of k are in the reciprocal axes of the conventional cell.", "The remaining notes are on the crystal's structure and ground state.", "r²SCAN can choose the wrong magnetic order, or give one to a crystal that really has none."], "caution": "The crystal's structure or ground state is in some doubt; see the notes after the results.", "values": {"band_gap_eV": 4.75, "gap_type": "direct", "valence_top_at": "zone-boundary point k = (1, 0, 0)", "conduction_bottom_at": "zone-boundary point k = (1, 0, 0)", "least_direct_gap_eV": 4.75, "sizes_of_the_largest_moments_within_atomic_spheres_μB": {"Cu": 0.81}}, "structure": {"cell": {"a": 15.785, "b": 5.831, "c": 5.924}, "sites": [["Ba", "8d", 0.35, 0, 0], ["Cu", "4a", 0, 0, 0], ["F", "8d", 0.1188, 0, 0], ["F", "8e", 0.25, 0.248, 0.25], ["F", "8f", 0, 0.2843, 0.1687]], "relaxed_in": "r²SCAN", "starting_structure": "a measured one from the Crystallography Open Database"}, "ground_state": {"method": "r²SCAN", "program": "dft", "energy_above_hull_meV_per_atom": 0, "band_gap_eV": 1.65, "magnetic_order": "ferromagnetic", "kind_of_order_is_decided_in_this_method": false}, "notes_on_the_results": {"notes": ["Both edges belong to the minority spin.", "The valence bands are as high at Γ, to within 0.01 eV.", "The remaining notes are on the crystal's structure and ground state.", "The crystal's relaxation moved far from the starting structure.", "The magnetic order is undecided, since the lowest states are too close to rank with confidence."]}, "run_times": {"this_property": ["HSE06 single point with band energies (18 atoms, 36 k-points, bands at 2 k-points, spin-polarised): 2.6 min on 16 vCPUs (AMD EPYC)."]}}